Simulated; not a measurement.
{"material": "amorphous Hf₇₅Si₂₅ oxide", "family": "amorphous high-κ oxides", "design": {"base": "Hf", "second": "Si", "second_percent": 25, "third": null, "third_percent": 0, "fourth": null, "fourth_percent": 0, "nitrogen": 0}, "nominal_atomic_percent": {"Hf": 25.0, "O": 66.67, "Si": 8.33}, "method": "One cell of this glass, which learned potentials quenched from the melt and DFT then relaxed. One cell's values scatter about the glass's. Springs kept the hot anions from pairing. So fast a quench leaves more disorder than a real glass has, and the composition may really crystallise or unmix. VASP then calculated the cells in r²SCAN+rVV10 at one k-point, without spin. A cell counts as relaxed if no force is over 0.15 eV/Å. A learned potential proposes how the ions follow a strain or a field, and directions in which it slides are pinned. That can leave one cell's modulus a fifth too high. The moduli are Voigt's averages, an upper bound. Neighbours are counted within 1.32 times the cation's usual distance to its three nearest anions, and their means are over the cations. The mean bond length averages each kind of bond's median. The formation energy is from the elements' crystals and molecules, whose runs had their own cutoff and k-meshes, with no correction. The electrons' responses are plain r²SCAN's. The spectrum is of independent electrons on a finer mesh, with the empty bands raised by HSE06's shift. Tauc's line is fitted where α is 30,000 to 200,000 per cm, and no gap is given where it ends well below the cells' lowest transitions. The index is at 633 nm, from ε∞ in a finite field, with that spectrum's dispersion.", "check_against_measurements": {"summary": "Against measurements on dense films and bulk glasses of oxides and oxynitrides, this method's mean error, and its root-mean-square error in a change, were: density 1% low and 5% (45 cases); Young's modulus 18% low and 21% (29 cases); index 1% high and 3% (34 cases); dielectric constant κ 3% low and 37% (76 cases); Tauc gap 13% low and 23% (31 cases, and 1 with no value). Over amorphous materials of all sorts, they were 1% high and 2% for 50 bond lengths, and 1% high and 13% for 53 coordination numbers. No formation energy or thermal conductivity was compared.", "properties": {"density": {"bar": "met", "least_change_taken_as_resolved": "12%"}, "Young's modulus": {"bar": "missed, with an error in a change of 21% (23% among films), against a bar of 11% and 64% for predicting no change", "least_change_taken_as_resolved": "26%"}, "refractive index": {"bar": "missed, with an error in a change of 4.1% among films, against a bar of 3.5% and 19% for predicting no change", "least_change_taken_as_resolved": "7%"}, "dielectric constant κ": {"bar": "missed, with an error in a change of 37% (45% among films), against a bar of 15% and 90% for predicting no change", "least_change_taken_as_resolved": "57%"}, "Tauc gap": {"bar": "missed, with an error in a change of 23%, against a bar of 9% and 39% for predicting no change", "least_change_taken_as_resolved": "26%"}, "mean bond length": {"bar": "missed, with an error in a change of 2.7% among films, against a bar of 2% and 22% for predicting no change", "least_change_taken_as_resolved": "4%"}, "mean coordination number": {"bar": "missed, with an error in a change of 13% (15% among films), against a bar of 10% and 69% for predicting no change", "least_change_taken_as_resolved": "17%"}}}, "atoms_in_the_cell": {"Hf": 25, "O": 66, "Si": 8}, "density_g_per_cm3": 7.813, "youngs_modulus_gpa": 147.46, "mean_coordination": 5.848, "mean_bond_length_angstrom": 2.041, "formation_energy_ev_per_atom": -3.526, "static_dielectric_constant": 14.636, "refractive_index": 1.967, "tauc_gap_ev": 5.486, "bulk_modulus_gpa": 126.557, "shear_modulus_gpa": 56.463, "electronic_dielectric_constant": 3.771, "hse06_gap_between_levels_at_gamma_ev": 5.328, "failures": [], "structure_from_the_learned_potential": {"cubic_cell_side_angstrom": 10.714, "positions_angstrom": {"Hf": [[0.442, 7.074, 8.445], [9.055, 3.521, 2.734], [4.585, 1.075, 4.56], [2.899, 2.434, 9.938], [0.596, 0.284, 1.731], [3.125, 5.527, 9.251], [7.415, 0.582, 7.216], [1.909, 7.028, 5.587], [3.402, 4.236, 6.271], [9.001, 9.237, 9.649], [6.291, 3.711, 8.865], [5.484, 7.491, 10.612], [7.324, 0.245, 3.281], [4.747, 7.953, 3.937], [5.865, 0.088, 9.821], [8.657, 5.875, 10.043], [2.291, 2.837, 2.881], [5.534, 6.604, 6.954], [4.155, 10.211, 1.628], [10.61, 4.395, 5.33], [8.702, 6.822, 5.218], [5.898, 2.423, 1.471], [2.317, 9.478, 9.548], [8.893, 1.662, 0.107], [0.642, 5.033, 1.043]], "O": [[10.215, 6.086, 6.427], [8.983, 7.766, 0.482], [10.647, 0.21, 5.798], [4.831, 5.847, 2.917], [6.003, 1.716, 8.331], [4.69, 8.254, 1.846], [9.317, 0.292, 3.511], [9.105, 7.373, 8.734], [2.135, 6.122, 7.481], [2.889, 8.185, 4.294], [0.367, 3.965, 2.975], [10.202, 2.123, 1.518], [4.718, 6.898, 8.766], [4.389, 9.389, 10.307], [6.873, 0.418, 5.325], [5.343, 4.551, 7.155], [6.124, 0.291, 1.308], [9.282, 4.749, 1.072], [3.492, 2.832, 4.81], [0.481, 6.954, 4.217], [9.8, 10.534, 0.407], [4.479, 1.379, 0.094], [4.094, 5.973, 0.462], [4.047, 0.24, 6.241], [2.063, 4.313, 10.491], [6.721, 6.707, 4.151], [8.423, 4.343, 8.615], [6.955, 4.274, 2.524], [8.435, 2.224, 7.246], [5.141, 8.466, 5.988], [9.199, 7.312, 2.971], [2.328, 0.723, 9.163], [0.399, 9.249, 2.707], [4.571, 3.826, 9.782], [7.888, 0.333, 9.477], [6.955, 6.748, 1.592], [2.823, 3.624, 8.041], [9.136, 8.749, 5.3], [8.928, 4.96, 4.301], [5.826, 9.94, 7.918], [7.892, 1.902, 2.04], [7.521, 9.174, 2.448], [10.023, 2.453, 9.421], [7.095, 2.767, 10.561], [5.997, 1.918, 3.468], [4.025, 6.177, 5.595], [2.224, 10.06, 0.889], [3.465, 1.01, 2.889], [5.129, 9.965, 3.628], [10.682, 5.604, 9.771], [1.817, 4.904, 5.19], [2.382, 4.969, 2.362], [0.65, 8.461, 6.684], [9.061, 9.927, 7.568], [9.7, 2.554, 4.651], [1.945, 2.066, 1.088], [4.232, 3.536, 1.885], [6.898, 8.835, 10.162], [0.332, 9.001, 9.284], [10.663, 3.534, 7.095], [7.42, 6.679, 6.694], [3.249, 9.037, 7.792], [6.661, 5.744, 9.872], [0.694, 6.888, 1.56], [1.014, 1.277, 3.609], [2.12, 7.269, 9.696]], "Si": [[4.497, 9.623, 6.992], [6.482, 5.756, 2.858], [10.341, 1.074, 4.47], [8.166, 7.877, 1.863], [10.107, 9.482, 6.344], [3.861, 5.123, 1.797], [9.468, 3.16, 8.081], [0.133, 7.69, 2.827]]}}, "structure_relaxed_by_dft": {"cubic_cell_side_angstrom": 10.687, "positions_angstrom": {"Hf": [[0.443, 7.035, 8.411], [9.009, 3.509, 2.733], [4.574, 1.073, 4.554], [2.884, 2.424, 9.914], [0.59, 0.291, 1.741], [3.151, 5.502, 9.225], [7.392, 0.567, 7.201], [1.918, 7.015, 5.567], [3.389, 4.237, 6.262], [8.991, 9.21, 9.621], [6.287, 3.715, 8.848], [5.462, 7.495, 10.605], [7.292, 0.25, 3.258], [4.739, 7.935, 3.923], [5.857, 0.101, 9.805], [8.638, 5.855, 10.01], [2.285, 2.845, 2.899], [5.521, 6.611, 6.945], [4.13, 10.2, 1.625], [10.588, 4.392, 5.282], [8.678, 6.805, 5.204], [5.869, 2.43, 1.459], [2.309, 9.439, 9.53], [8.873, 1.651, 0.104], [0.633, 4.999, 1.03]], "O": [[10.207, 6.076, 6.405], [8.965, 7.738, 0.473], [10.623, 0.219, 5.794], [4.805, 5.841, 2.919], [5.988, 1.708, 8.309], [4.68, 8.236, 1.833], [9.296, 0.29, 3.49], [9.088, 7.345, 8.7], [2.159, 6.077, 7.448], [2.877, 8.185, 4.275], [0.351, 3.967, 2.988], [10.176, 2.127, 1.524], [4.717, 6.907, 8.754], [4.375, 9.373, 10.282], [6.833, 0.436, 5.305], [5.305, 4.56, 7.167], [6.109, 0.294, 1.313], [9.24, 4.725, 1.067], [3.487, 2.836, 4.8], [0.482, 6.914, 4.2], [9.787, 10.505, 0.407], [4.45, 1.361, 0.117], [4.094, 5.961, 0.461], [4.037, 0.256, 6.247], [2.071, 4.308, 10.461], [6.702, 6.703, 4.143], [8.41, 4.322, 8.576], [6.919, 4.257, 2.513], [8.438, 2.193, 7.218], [5.141, 8.46, 5.962], [9.17, 7.284, 2.962], [2.32, 0.709, 9.139], [0.398, 9.224, 2.714], [4.575, 3.79, 9.798], [7.879, 0.331, 9.445], [6.928, 6.721, 1.579], [2.841, 3.604, 8.04], [9.116, 8.732, 5.271], [8.889, 4.957, 4.283], [5.816, 9.905, 7.911], [7.866, 1.896, 2.023], [7.496, 9.146, 2.438], [10.014, 2.448, 9.398], [7.076, 2.735, 10.521], [5.97, 1.92, 3.447], [4.026, 6.176, 5.573], [2.204, 10.031, 0.883], [3.445, 1.008, 2.884], [5.114, 9.949, 3.61], [10.654, 5.565, 9.74], [1.824, 4.893, 5.16], [2.354, 4.97, 2.35], [0.653, 8.436, 6.665], [9.035, 9.886, 7.547], [9.65, 2.552, 4.637], [1.931, 2.075, 1.1], [4.208, 3.534, 1.903], [6.889, 8.82, 10.153], [0.338, 8.964, 9.252], [10.655, 3.529, 7.053], [7.409, 6.654, 6.688], [3.237, 8.992, 7.764], [6.641, 5.694, 9.837], [0.68, 6.865, 1.535], [1.012, 1.29, 3.617], [2.122, 7.23, 9.662]], "Si": [[4.486, 9.601, 6.978], [6.455, 5.742, 2.856], [10.305, 1.076, 4.465], [8.141, 7.852, 1.849], [10.086, 9.458, 6.325], [3.838, 5.118, 1.794], [9.466, 3.144, 8.045], [0.133, 7.663, 2.815]]}}, "run_times": ["melt and quench on the learned potential PET-MAD-S 1.6 (with VASP's single points, to correct its pressure), 3 runs (99 atoms): 5,259 to 6,673 s each on 4 vCPUs (AMD EPYC).", "r²SCAN+rVV10 relaxation in VASP, 6 runs (99 to 102 atoms): 273 to 834 s each on 16 vCPUs (AMD EPYC, Intel Xeon).", "r²SCAN response to a field in VASP, 4 runs (99 to 102 atoms): 1,004 to 1,552 s each on 16 vCPUs (AMD EPYC, Intel Xeon).", "r²SCAN+rVV10 force constants in VASP, 4 runs (99 to 102 atoms): 426 to 570 s each on 16 vCPUs (AMD EPYC, Intel Xeon).", "r²SCAN+rVV10 elastic constants in VASP, 6 runs (99 to 102 atoms): 722 to 988 s each on 16 vCPUs (AMD EPYC, Intel Xeon).", "HSE06 levels in VASP, 4 runs (99 to 102 atoms): 149 to 307 s each on 16 vCPUs (AMD EPYC, Intel Xeon).", "r²SCAN optical spectrum in VASP, 4 runs (99 to 102 atoms): 424 to 662 s each on 16 vCPUs (AMD EPYC, Intel Xeon).", "melt and quench on the learned potential PET-MAD-S 1.6, 3 runs (99 to 102 atoms): 3,770 to 7,107 s each on 4 vCPUs (AMD EPYC, Intel Xeon)."]}